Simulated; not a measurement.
{"formula": "CsYIn2Cl6", "space_group": "R3", "property": "electric field gradients and quadrupole couplings", "method": {"name": "r²SCAN+rVV10", "program": "dft", "known_error": "In our tests on 74 crystals, 83 quadrupole couplings of various elements lay typically 10% from the measured ones, and within 25% four times in five, though small ones can be far off."}, "notes": ["The gradients are for atoms at rest. Vzz is the tensor's principal value of largest size. A coupling is the size of eQVzz/h, for the isotope's tabulated quadrupole moment Q (Stone, IAEA, INDC(NDS)-0833, 2021). A site's number counts its element's sites in the structure's order.", "Spin–orbit coupling is left out, which can move the gradients at and beside In. In our tests it moved some heavy elements' by next to nothing, and Bi's in Bi₂Se₃ by over half.", "The remaining notes are on the crystal's structure and ground state.", "The gap of a halide in r²SCAN+rVV10 is typically 25 to 35% too narrow, by our tests."], "caution": "The crystal's structure or ground state is in some doubt; see the notes after the results.", "structure": {"cell": {"a": 8.041, "c": 17.636}, "sites": [["Cs", "3a", 0, 0, 0], ["Y", "3a", 0, 0, 0.4634], ["In", "3a", 0, 0, 0.2389], ["In", "3a", 0, 0, 0.7594], ["Cl", "9b", 0.0532, 0.3039, 0.5379], ["Cl", "9b", 0.0333, 0.7688, 0.3626]], "relaxed_in": "r²SCAN+rVV10", "starting_structure": "a calculated one from the Alexandria database"}, "values": {"sites": {"Cs": {"Vzz_1e21_V_per_m2": 7.68, "asymmetry": 0.0, "isotope": "133Cs", "quadrupole_coupling_size_MHz": 0.637, "highest_NQR_line_MHz": 0.136}, "Y": {"Vzz_1e21_V_per_m2": -0.046, "asymmetry": 0.0}, "In1": {"Vzz_1e21_V_per_m2": -4.61, "asymmetry": 0.0, "isotope": "115In", "quadrupole_coupling_size_MHz": 86.1, "highest_NQR_line_MHz": 14.4}, "In2": {"Vzz_1e21_V_per_m2": 2.28, "asymmetry": 0.0, "isotope": "115In", "quadrupole_coupling_size_MHz": 42.5, "highest_NQR_line_MHz": 7.09}, "Cl1": {"Vzz_1e21_V_per_m2": 3.06, "asymmetry": 0.45, "Vzz_axis": "towards a neighbouring Y", "isotope": "35Cl", "quadrupole_coupling_size_MHz": 6.05, "highest_NQR_line_MHz": 3.12}, "Cl2": {"Vzz_1e21_V_per_m2": -3.86, "asymmetry": 0.51, "Vzz_axis": "at right angles to c", "isotope": "35Cl", "quadrupole_coupling_size_MHz": 7.63, "highest_NQR_line_MHz": 3.98}}}, "ground_state": {"method": "r²SCAN+rVV10", "program": "dft", "energy_above_hull_meV_per_atom": 73, "magnetic_order": "none"}, "notes_on_the_results": {"notes": ["By Löwdin's projections, Cl1's p orbital along the axis of Vzz holds 1.78 electrons, and the two across it 1.85 each on average; Cl2's p orbital along the axis of Vzz holds 1.86 electrons, and the two across it 1.79 each on average. These counts move charge from anions to cations, so they compare only between sites with like neighbours, and to about 0.03 electron. In our tests an imbalance of under 0.2 electron followed the gradient poorly.", "The remaining notes are on the crystal's structure and ground state.", "The crystal's relaxation moved far from the starting structure."]}, "run_times": {"this_property": ["r²SCAN+rVV10 single point with electric field gradients (10 atoms, 5×5×5 k-mesh): 39 s on 4 vCPUs (Intel Xeon).", "r²SCAN+rVV10 single point (10 atoms, 5×5×5 k-mesh): 35 s on 4 vCPUs (Intel Xeon).", "Together these used 4.9 vCPU-minutes."]}}